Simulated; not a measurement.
{"formula": "MgFeCr4O8", "space_group": "Cm", "property": "dielectric response", "method": {"name": "r²SCAN+U (U = 2.5 eV on Fe and 1 eV on Cr) finite displacements for the vibrations and the Born charges, by forces and Berry phases, and HSE06 perturbation theory for the electronic permittivity, at 0 K, in its magnetic order", "program": "dft", "known_error": "In our tests of this method on magnetic insulators in which HSE06 gave a value, most of them with a U, the electronic permittivity was typically 5% from the measured one (12 crystals, whose mean errors reached 10%), and the static one typically 7% (15, many measured at room temperature, whose mean errors reached 21%)."}, "notes": ["Perturbation theory here doesn't take r²SCAN with spin, so the electronic permittivity is HSE06's, on the same structure.", "The indices and the reflectance, at normal incidence, hold well below the gap and above the vibrations, and the polarisability is by Clausius and Mossotti's relation. A single permittivity is a mean over directions, and the single index and the reflectance follow from the mean electronic permittivity. The principal indices are listed lowest first, and the birefringence is their spread.", "Tensors have x along a and y in the plane of a and b, and a Born tensor is that of the atom at its site's listed position, with a row for each direction of the field. An element's sites are numbered in the structure's order.", "The listed frequencies are harmonic, at Γ and transverse, with each degenerate set given once. Stability away from Γ wasn't calculated.", "The static permittivity is for a cell that keeps its shape, so it leaves out any part from a piezoelectric strain.", "The remaining notes are on the crystal's structure and ground state.", "In our tests on oxides, the gap in r²SCAN with a U missed measured ones by 0.5 eV on average, and was about as often too wide as too narrow.", "r²SCAN+U can choose the wrong magnetic order, or give one to a crystal that really has none.", "With a U, an order of the d orbitals can distort a crystal far more than it really does."], "caution": "The crystal's structure or ground state is in some doubt; see the notes after the results.", "structure": {"cell": {"a": 10.237, "b": 5.92, "c": 5.873, "beta": 124.46}, "sites": [["Mg", "2a", 0, 0, 0], ["Fe", "2a", 0.2491, 0, 0.7506], ["Cr", "2a", 0.6253, 0, 0.3752], ["Cr", "2a", 0.6247, 0, 0.8755], ["Cr", "4b", 0.3741, 0.2502, 0.3749], ["O", "2a", 0.3888, 0, 0.1626], ["O", "2a", 0.3892, 0, 0.616], ["O", "2a", 0.8613, 0, 0.1341], ["O", "2a", 0.8624, 0, 0.5922], ["O", "4b", 0.1098, 0.2729, 0.611], ["O", "4b", 0.137, 0.2706, 0.1373]], "relaxed_in": "r²SCAN+U (U = 2.5 eV on Fe and 1 eV on Cr)", "starting_structure": "a calculated one from the Materials Project"}, "values": {"static_permittivity": 11.3, "electronic_permittivity": 4.41, "ionic_permittivity": 6.85, "refractive_index": 2.1, "principal_refractive_indices": [2.052, 2.118, 2.127], "birefringence": 0.075, "reflectance_below_the_gap": 0.126, "electronic_polarisability_Å3_per_formula_unit": 18.6, "static_permittivity_tensor": [[9.94, 0, -1.59], [0, 12.5, 0], [-1.59, 0, 11.3]], "electronic_permittivity_tensor": [[4.32, 0, -0.15], [0, 4.49, 0], [-0.15, 0, 4.42]], "born_charges_e": [{"site": "Mg", "mean": 2.23, "tensor": [[2.24, 0, 0.01], [0, 2.22, 0], [0.01, 0, 2.23]]}, {"site": "Fe", "mean": 2.83, "tensor": [[2.49, 0, -0.46], [0, 3.14, 0], [-0.41, 0, 2.85]]}, {"site": "Cr1", "mean": 2.99, "tensor": [[4.01, 0, -0.65], [0, 2.42, 0], [-0.61, 0, 2.53]]}, {"site": "Cr2", "mean": 3.07, "tensor": [[2.38, 0, 0], [0, 2.49, 0], [0.03, 0, 4.34]]}, {"site": "Cr3", "mean": 3.08, "tensor": [[2.85, -0.76, 0.19], [-0.76, 3.7, -0.58], [0.19, -0.58, 2.68]]}, {"site": "O1", "mean": -2.23, "tensor": [[-2.16, 0, 0.26], [0, -2.25, 0], [0.11, 0, -2.27]]}, {"site": "O2", "mean": -2.29, "tensor": [[-2.24, 0, 0.13], [0, -2.29, 0], [0.26, 0, -2.33]]}, {"site": "O3", "mean": -2.09, "tensor": [[-1.82, 0, -0.08], [0, -2.25, 0], [-0.12, 0, -2.2]]}, {"site": "O4", "mean": -2.06, "tensor": [[-2.19, 0, 0.03], [0, -2.22, 0], [0.06, 0, -1.77]]}, {"site": "O5", "mean": -2.25, "tensor": [[-2.12, -0.02, 0.09], [0.05, -2.41, 0.05], [0.07, -0.01, -2.22]]}, {"site": "O6", "mean": -2.05, "tensor": [[-2.08, 0.15, 0.1], [0.18, -1.93, 0.15], [0.08, 0.13, -2.14]]}], "infrared_active_frequencies_cm-1": [154, 157, 203, 204, 207, 208, 270, 270, 275, 312, 315, 393, 395, 405, 422, 422, 423, 444, 445, 447, 448, 452, 463, 464, 465, 473, 481, 482, 508, 509, 531, 592, 598, 601, 604, 609, 614, 635, 683], "permittivity_that_each_adds": [0.91, 0.85, 0.0, 0.0, 0.08, 0.0, 0.01, 0.01, 0.01, 0.01, 0.0, 0.3, 0.43, 0.18, 0.0, 0.0, 0.0, 0.08, 0.0, 0.0, 0.05, 0.03, 1.02, 0.94, 0.99, 0.14, 0.05, 0.03, 0.01, 0.02, 0.0, 0.17, 0.1, 0.02, 0.05, 0.12, 0.2, 0.0, 0.0], "other_optical_frequencies_cm-1": [], "highest_polar_longitudinal_frequency_cm-1": 726}, "ground_state": {"method": "r²SCAN+U", "program": "dft", "energy_above_hull_meV_per_atom": 2, "magnetic_order": "ferrimagnetic", "kind_of_order_is_decided_in_this_method": false}, "notes_on_the_results": {"notes": ["Of the 6.85 that the ions add to the mean permittivity, 1.02 comes from the vibration at 463 cm⁻¹ (kinetic energy 60% O and 38% Cr), 0.99 from that at 465 cm⁻¹ (61% O and 39% Cr) and 0.94 from that at 464 cm⁻¹ (65% O and 32% Cr). The lowest vibration that adds 0.1 or more is at 154 cm⁻¹ (76% Fe, 13% Cr and 11% O), and adds 0.91. The polar vibrations' mean frequency, weighted by what each adds and taken over inverse squares, is 263 cm⁻¹.", "The lowest optical vibration's kinetic energy is 76% Fe, 13% Cr and 11% O, and the highest one's 100% O.", "For comparison, the crystal was relaxed again and calculated wholly in PBEsol, with a U of 2.8 eV on Cr and 3.5 eV on Fe. Its volume there is 0.5% smaller. Its gap on the k-mesh is then 1.95 eV. That gives a mean electronic permittivity of 5.29 and a static one of 11.6, with the lowest vibration at 160 cm⁻¹. That relaxation, and any run in PBEsol with phonons or Berry phases, count in this record's times, but not in its values.", "The remaining notes are on the crystal's structure and ground state.", "The crystal's structure is within 0.1 Å of space group F-43m.", "The crystal's relaxation began in space group F-43m with 14 atoms in the primitive cell, and didn't keep that symmetry.", "The magnetic order is undecided, since the lowest states are too close to rank with confidence.", "The gap depends on the order: in r²SCAN+U and on the same k-points, another state, with opposed spins and no net moment, has a gap that is 0.25 eV wider.", "The magnetic order is in doubt, since the runs that ranked the orders may have filled the orbitals differently."]}, "run_times": {"this_property": ["r²SCAN+U finite-difference Γ-point phonons with their ground state (14 atoms, 5×5×5 k-mesh, spin-polarised): 2.8 min on one H100 GPU.", "r²SCAN+U single point with Berry-phase polarisation, 37 runs (14 atoms, 5×5×5 k-mesh, spin-polarised): 50 s to 7.1 min each on 4 vCPUs, summing to 98 min.", "r²SCAN+U single point with Berry-phase polarisation, 14 runs (14 atoms, 5×5×5 k-mesh, spin-polarised): 34 s to 1.9 min each on 16 vCPUs, summing to 13 min.", "HSE06 single point (14 atoms, 3×3×3 k-mesh, spin-polarised): 66 s on 16 vCPUs (AMD EPYC).", "HSE06 DFPT permittivity and Born charges with their ground state (14 atoms, 3×3×3 k-mesh, spin-polarised): 9.2 min on 16 vCPUs (AMD EPYC).", "PBEsol+U single point, 4 runs (14 atoms, spin-polarised): from 8 s (48 k-points, light settings) to 29 s (4×4×4 k-mesh) on 4 vCPUs, summing to 79 s.", "PBEsol+U search for the lowest filling of the orbitals, 2 runs (14 atoms, 16 k-points, spin-polarised, light settings): 4 to 58 s each on 4 vCPUs.", "PBEsol+U relaxation (14 atoms, 4×4×4 k-mesh, spin-polarised, 6 steps): 30 s on 4 vCPUs (Intel Xeon 6975P-C).", "PBEsol+U relaxation (14 atoms, 294 k-points, spin-polarised, 2 steps): 19 s on 16 vCPUs (AMD EPYC).", "PBEsol+U single point with band energies, 3 runs (14 atoms, 294 k-points, spin-polarised): from 43 s (bands at 15 k-points) to 61 s (bands at 136 k-points) on 4 vCPUs, summing to 2.7 min.", "PBEsol+U DFPT Γ-point phonons, permittivity and Born charges with their ground state (14 atoms, 5×5×5 k-mesh, spin-polarised): 2.3 h on 4 vCPUs (Intel Xeon 6975P-C).", "Together these used 22 vCPU-hours and 2.8 min of an H100."]}}